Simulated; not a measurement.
{"formula": "La3Bi2S", "space_group": "P-3m1", "property": "orbital make-up of the electronic states", "method": {"name": "r²SCAN+rVV10, with Löwdin's projections of the states", "program": "our DFT code", "known_error": "In our tests on 61 crystals, our DFT code and VASP agreed within 0.05 eV on a centre and 1 point on a share nine times in ten, but another choice of orbitals often changes a share by 10 to 60% of itself, and typically moves a centre by 0.1 eV, or by 0.3 for an early metal's d and 0.7 for a metal's p."}, "notes": ["Our DFT code projects the states on free atoms' orbitals, made orthogonal by Löwdin's method, and our own script averages over energy, so counts and shares are approximate.", "A shell's centre is the mean energy of the middle 80% of its filled states, over all its element's atoms, and its marks are the means around their 10% and 90% points. Its count includes its share of the bonds, so a formally empty shell has one too.", "Energies are from the Fermi level, and states are counted down to −12 eV, or −17 for La 5d, Bi 6s, Bi 6p and S 3p. A shell may have gaps between its marks, so its centre is a mean and needn't be a level. Weight in a distant band can pull a mark far out, and the centre too.", "Densities of states are of both spins, and are converged to about 5%, except beside narrow peaks and in dips. Those at the Fermi level are averaged over about 0.1 eV, so beside a steep edge they take in its tail.", "The rest of the states lies in shells that aren't named, such as most elements' outer s, or in no orbital, as between the atoms. Most metals' empty p shells aren't projected on, so their neighbours' counts and shares take in part of that weight.", "The d shell of La is wide enough to take in part of the neighbours' states, so its weight in the filled states and at the Fermi level can be too high.", "The f shell of La is empty in the free atom, so its count is mixed in from other states, and its weight in the filled states and at the Fermi level depends much on the projection.", "These states are calculated without spin–orbit coupling, which would split Bi 6p."], "values": {"filled_shells": {"La 5d": {"electrons_per_atom": 2.0, "centre_eV": null, "lower_mark_eV": null, "upper_mark_eV": -0.6}, "La 4f": {"electrons_per_atom": 0.2, "centre_eV": -1.77, "lower_mark_eV": -4.7, "upper_mark_eV": -0.2}, "Bi 6s": {"electrons_per_atom": 1.6, "centre_eV": -10.58, "lower_mark_eV": -10.8, "upper_mark_eV": -10.4}, "Bi 6p": {"electrons_per_atom": 3.7, "centre_eV": -2.07, "lower_mark_eV": -3.0, "upper_mark_eV": -1.3}, "S 3p": {"electrons_per_atom": 4.6, "centre_eV": -4.43, "lower_mark_eV": -4.8, "upper_mark_eV": -3.5}}, "states_at_the_fermi_level_per_eV_per_atom": 0.38, "mean_states_per_eV_per_atom_in_ranges_from_the_fermi_level": {"−1.5 to 0 eV": 0.31, "−0.3 to 0 eV": 0.33, "0 to 0.3 eV": 0.42, "0 to 1.5 eV": 0.83}, "shares_at_the_fermi_level_percent": {"La 5d": 69, "La 4f": 13, "Bi 6p": 10, "S 3p": 2, "the rest": 5}, "states_at_the_fermi_level_per_eV_per_atom_of_its_element": {"La 5d": 0.52, "La 4f": 0.1, "Bi 6s": 0.003, "Bi 6p": 0.11, "S 3p": 0.041}}, "structure": {"cell": {"a": 4.51, "c": 11.025}, "sites": [["La", "1a", 0, 0, 0], ["La", "2d", "1/3", "2/3", 0.3565], ["Bi", "2d", "1/3", "2/3", 0.8209], ["S", "1b", 0, 0, 0.5]], "relaxed_in": "r²SCAN+rVV10", "starting_structure": "a calculated one from the Open Quantum Materials Database"}, "ground_state": {"method": "r²SCAN+rVV10", "program": "our DFT code", "energy_above_hull_meV_per_atom": 55, "magnetic_order": "none"}, "notes_on_the_results": {"notes": ["Part of La 5d lies far down, among the s bands, which pull its lower mark down to −8.0 eV, and can pull its centre too, which comes out at −2.59 eV, so neither is given as a value.", "Within 1.5 eV of the Fermi level the density of states, per eV and atom and averaged over about 0.1 eV, is highest (2.41) at the upper end of that range. Within 1.5 eV of the Fermi level it is lowest (0.12) at −0.65 eV."]}, "run_times": {"this_property": ["Our DFT code, r²SCAN+rVV10 single point with density of states (6 atoms, 324 k-points, 1,734-point k-mesh for the density of states): 9 s on 16 vCPUs (AMD EPYC)."]}}